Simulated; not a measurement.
{"formula": "CuNiPtS4", "space_group": "Imma", "property": "magnetocrystalline anisotropy and orbital moments", "method": {"name": "r²SCAN with spin–orbit coupling, in the projected form, by second variation, summed by tetrahedra, without the spins' canting", "program": "dft", "known_error": "On 20 ferromagnetic metals in our tests, given their measured structures and orders, it had the measured easy direction for 16 and the anisotropy constant within a factor of two for 10, but another order can reverse its sign. r²SCAN has no unique form for spins that can tilt. On 60 random magnets with small cells, in the DFT code but with smearing, older PAW data and coarser k-meshes, the spin–orbit part in its multicollinear form, which we trust less, differed from the projected form's by a median of 21%, and had the other sign for 6."}, "notes": ["With so heavy an element, second variation can be a third off a self-consistent result.", "The anisotropy is for 0 K, and includes the dipolar energy. We haven't tested the orbital moments against measurements.", "An element's sites are numbered as they come in the structure.", "The remaining notes are on the crystal's structure and ground state.", "Without a U, r²SCAN can turn an insulating sulfide or selenide with moments into a metal, as r²SCAN did GaV₄S₈ in our tests, though most such metals had no gap in HSE06 either.", "r²SCAN can give a metal moments that are too large, or that the real one lacks, and can choose the wrong order."], "values": {"anisotropy_constant_MJ_per_m3": 0.12, "anisotropy_energy_meV_per_magnetic_atom": 0.087, "easy_axis": "a", "hard_axis": "c", "direction_is_clear_of_the_k_point_error": true, "spin_magnetisation_T": 0.1, "orbital_moments_μB": {"spins along a": {"Cu": 0.004, "Ni": 0.056}, "spins along b": {"Cu": 0.004, "Ni": 0.053}}}, "structure": {"cell": {"a": 6.77, "b": 6.975, "c": 9.921}, "sites": [["Cu", "4e", 0, 0.25, 0.6383], ["Ni", "4c", 0.25, 0.25, 0.25], ["Pt", "4a", 0, 0, 0], ["S", "8h", 0, 0.0246, 0.2395], ["S", "8i", 0.2384, 0.25, 0.0098]], "relaxed_in": "r²SCAN", "starting_structure": "a calculated one from the Alexandria database"}, "ground_state": {"method": "r²SCAN", "program": "dft", "energy_above_hull_meV_per_atom": 0, "magnetic_order": "ferromagnetic"}, "notes_on_the_results": {"notes": ["Spin–orbit coupling is added to the collinear state by second variation. In r²SCAN the spin moments within atomic spheres are Cu −0.04, Ni 0.93, S2 0.03 μB.", "The easiest direction is a. Spins along b cost 0.087 meV per magnetic atom more, and along c, the hardest, 0.131. The barrier between the first two is K = 0.119 MJ/m³, to within about 0.008 from the k-points and how they are summed.", "In meV per magnetic atom, the energy along b less that along a is made of +0.096 from spin–orbit coupling in second variation with smearing, −0.011 from removing the smearing and +0.003 from the dipolar fields between the atoms (without a sample's shape). Half the change in each element's spin–orbit energy is Cu +0.043, Ni +0.009, Pt +0.063, S −0.020. That splits what two elements cause together equally between them, and would add up to the first part if second order were exact.", "Orbital moments are means over a site's atoms, projected on orthogonalised (Löwdin) atomic orbitals, in second variation, and positive where parallel to the atom's spin.", "The anisotropy field 2|K|/M would be 3.00 T and the hardness 3.88, but no field, magnetic hardness or energy product is given as a value where μ₀M is under 0.2 T.", "The dipolar part is summed over the spin density of the run without spin–orbit coupling. It leaves out each atom's field on itself, taking an atom to be all the points that lie nearest to it.", "In its projected form, r²SCAN sees the spin density only along the direction that is being tested, so a tilt of the spins away from that direction has no exchange field. Symmetry lets the spins cant when they lie along some of these directions. The projected form leaves out the energy of that canting, which can exceed the whole anisotropy, and reverse its sign.", "The finest k-mesh has 1,728 points. The directions' energies are summed on it by tetrahedra, which have no smearing but converge more slowly with the k-mesh. The density, the spin and orbital moments and the elements' shares have a Gaussian smearing of 0.1 eV. The PAW data and the cutoff, of 627 eV, are the defaults of the DFT code."]}, "run_times": {"this_property": ["r²SCAN single point (14 atoms, 6×6×6 k-mesh, spin-polarised): 34 s on 8 vCPUs (Intel Xeon).", "NumPy and SciPy, dipolar sum over the spin density: 7 s on 8 vCPUs (Intel Xeon).", "r²SCAN single point with force-theorem magnetic anisotropy, continued from the converged state (14 atoms, 6×6×6 k-mesh, 12×12×12 k-mesh for the non-self-consistent bands, spin-polarised): 4.3 min on 8 vCPUs (Intel Xeon).", "Together these used 40 vCPU-minutes."]}}